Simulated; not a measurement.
{"formula": "SrLaAsSe", "space_group": "R3m", "property": "point defect", "of": {"defect": "Pr on La's site"}, "method": {"name": "r²SCAN+rVV10 supercell at one k-point, searched from several starting structures in PBEsol, corrected for its size, and set against HSE06's band edges, with the 4f electrons of Pr held in the core, as many as Pr³⁺ has", "program": "VASP 6.6.1, with our DFT code for the band edges and the permittivity, and pydefect 0.10.1 for the correction", "known_error": "This sort of defect wasn't checked systematically, but donors' levels deeper than 0.1 eV were 0.4 eV from measured ones on average, and anion vacancies' 0.6 eV; any level at which the 4f shell of Pr gains or loses an electron is missing, and so is any charge that needs one; formation energies were 0.5 eV off for Schottky and Frenkel pairs, nearly all in halides, and a like calculation of neutral oxygen vacancies was 0.8 eV off."}, "notes": ["Charges from +2 to −2 were calculated, in a supercell of 48 atoms whose images lie 11.7 Å apart. There, at one mean-value k-point, away from Γ, VASP relaxed 15 defect structures with PBEsol, and then, with r²SCAN+rVV10, the best at each charge that the defect held. A relaxation stops, often at its first step in the second functional, once it is predicted to gain under 4 meV more in the first or 8 meV in the second, and that gain is counted. One that runs out of steps may have up to 50 meV left. The size correction (after Kumagai and Oba) uses a static permittivity of 14.8 to 19.6 by axis.", "An electron that might trap itself beside it wasn't sought. Only the nearest neighbours are listed, so longer bonds may be left out.", "The remaining notes are on the crystal's structure and ground state.", "The gap in r²SCAN+rVV10 is typically 20 to 30% too narrow, by our tests."], "caution": "Some of these results are doubtful; see the notes after them.", "structure": {"cell": {"a": 4.402, "c": 21.583}, "sites": [["Sr", "3a", 0, 0, 0], ["La", "3a", 0, 0, 0.4933], ["As", "3a", 0, 0, 0.753], ["Se", "3a", 0, 0, 0.2456]], "relaxed_in": "r²SCAN+rVV10", "starting_structure": "a calculated one from the Alexandria database"}, "values": {"host_band_gap_eV": 1.36, "stable_charges": [0], "transition_levels": [], "formation_energy_with_fermi_level_at_valence_band_top_eV": {"0": 0.1}, "formation_energy_with_fermi_level_in_mid_gap_eV": 0.1}, "ground_state": {"method": "r²SCAN+rVV10", "program": "our DFT code", "energy_above_hull_meV_per_atom": 65, "magnetic_order": "none"}, "notes_on_the_results": {"notes": ["Aligned by the mean electrostatic potential, HSE06's valence-band top lies 0.18 eV below r²SCAN+rVV10's, and its conduction-band bottom 0.08 eV above r²SCAN+rVV10's, whose gap is 1.10 eV with the supercell's settings. Unless it is said below, a deep level stays put while those edges move, so its depth changes by that edge's shift.", "The defect is neutral at every Fermi level, with no level in the gap.", "At a charge of 0, it has 3 As at 2.98 Å and 3 Se at 3.13 Å, where La had 3 As at 3.00 Å and 3 Se at 3.14 Å.", "These energies put the crystal 65 meV per atom above its competing phases of other formulas, so it is taken as level with them, which narrows the chemical potentials' range or fixes them.", "The 4f electrons of Pr are held in the core, so any band edge, level or trapping that they would bring is left out. Much of the conduction-band bottom lies on La, whose 4f levels r²SCAN+rVV10 misplaces, so the defect's levels are less sure than usual.", "No growth is in equilibrium with so unstable a crystal. Its own atoms' chemical potentials are on average 0.07 eV higher than those that are used, and one element's may be many times that, which would shift the formation energies, but not the levels."]}, "run_times": {"this_property": ["Our DFT code, r²SCAN single point, 2 runs (4 atoms): 5 s (108 k-points) and 9 s (338 k-points) on 4 vCPUs (AMD EPYC).", "Our DFT code, r²SCAN single point with band energies, 3 runs (4 atoms): from 5 s (108 k-points, bands at 8 k-points) to 11 s (108 k-points, bands at 69 k-points) on 4 vCPUs (AMD EPYC), summing to 24 s.", "Our DFT code, HSE06 single point (4 atoms, 108 k-points): 16 s on 16 vCPUs (AMD EPYC).", "Our DFT code, r²SCAN DFPT Γ-point phonons, permittivity and Born charges with their ground state (4 atoms, 196 k-points, further k-points of its own for the field's response): 23 s on 16 vCPUs (AMD EPYC).", "pydefect, finite-size charge corrections, 12 runs: 2 to 3 s each on 4 vCPUs, summing to 33 s.", "Its runs, timed or not, include those on the perfect crystal, and any on an element, but not those behind its hull of competing phases."]}}